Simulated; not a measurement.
{"property": "core-level binding energies and their shifts (XPS)", "surface": "bare RuAl(110)", "species": "MeOH (methanol), adsorbed whole. Its O is bonded to 1 Ru of the surface.", "structure_from": "r²SCAN+rVV10 in our DFT code relaxed it, after a search with a learned potential. It's the lowest structure found in which the adsorbate stays whole, and its reactions, which may lead lower, weren't searched for. In that functional it lies at -0.82 eV from the clean slab and the free adsorbate.", "series": ["Core levels after adsorption of water and the alcohols, ROH, on bare RuAl(110), changing the group R", "Core levels after adsorption of MeOH on bare silicides and aluminides, changing the compound"], "slab": "The slab was cut from the bulk crystal, with 4 atomic layers. The lowest 2 are held at the bulk's places. Here its cell has 32 Ru, 32 Al, C, O and 4 H in all, on 1.00 nm², which makes 1.00 of the added species per nm².", "definition": "A binding energy is the energy that takes one electron out of that atom's core shell, with the other electrons relaxed and the nuclei held, as in the main line of an X-ray photoelectron spectrum (XPS). It counts from the Fermi level. For a shift from a gas, the clean face's work function is added. A shift is this line less the other, so that a positive one is a higher binding energy. Its initial-state part is the change in the depth of the shell's Kohn–Sham level without a hole, and its final-state part is the rest, which is negative where the hole is better screened. Satellites, multiplets and vibrations are left out.", "method": "Plane-wave PAW DFT in VASP 6.6.1, in r²SCAN, RPBE and PBEsol, all on that one structure, with a cutoff of 450 eV, real-space projectors, Gaussian smearing of 0.15 eV, a Γ-centred 3×3 mesh, and the Coulomb kernel cut off across the vacuum. The PAW files are Ru, Al_GW, C, O and H. Each energy is the difference of two self-consistent total energies, with and without the hole (ΔSCF). The hole is spherical and has no spin, and the rest of the core is frozen. The runs have no spin. The electron goes to the Fermi level. Our own classical correction, for a charge and its mirror image with the calculated dipole, takes out the repulsion of the hole's periodic images. Charges are Bader's, from critic2, and count the hole's own. They're only a rough guide to a shift, since a hole makes its atom's basin swell, and the border between two atoms of one element moves easily. So a species' gain of Bader electrons overstates what the hole draws from the slab, most of all where its atom is bonded to the surface. A bond here is a distance within about 0.4 Å of the sum of two covalent radii.", "scale": "The calculation gives only differences, so each functional is made to match one measured line of each element, which no shift depends on: O 1s at 539.9 eV in H2O gas (as given by Ozaki et al., 2016); C 1s at 290.84 eV in CH4 gas (as given by Wang and Chong, 2025); Ru 3d5/2 at 280 eV from the Fermi level in ruthenium (as given by the X-Ray Data Booklet); Al 2p3/2 at 72.7 eV from the Fermi level in aluminium (as given by Preobrajenski et al., 2021).", "known_errors": "Our lab check was on faces of metals, clean and with atoms or small molecules. r²SCAN missed 19 measured shifts of the substrate's own top atoms by 0.07 eV on average, or 20% of their mean size (RPBE by 0.06 eV and PBEsol by 0.06 eV), and by 0.1 at most, and had the right sign in 15 of the 15 of 0.2 eV or more. It missed 34 binding energies by 0.20 eV on average, or 0.05% (RPBE by 0.26 eV and PBEsol by 0.27 eV), and by 0.7 at most. In a change of those from one species or surface to another it missed by 0.29 eV, or 23% of the changes' mean size. That met our own marks. It had no case like this one, with such a species on this sort of substrate, so these values' errors may be larger. The scale of Ru and Al is set in a metallic crystal, and carries over to other materials less well. On such scales r²SCAN's binding energies of gases were off from measurements by -0.1 to +0.1 eV for Sn, -1.2 to -0.3 eV for Ti, -1.1 to -0.3 eV for Cr, +0.3 to +0.4 eV for Fe and +0.2 to +0.9 eV for Co (at most 0.3%), and no other element was tested. A distance between such a line and another element's has that error too, and shifts between like compounds should be surer. On the molecules by which we chose the PAW files, r²SCAN's shifts differed on average from those of all-electron PySCF, whose whole core relaxes, by 0.03 eV for O (2%; 8 molecules; 0.05 eV in the final-state part alone), 0.05 eV for C (1%; 10 molecules; 0.03 eV in the final-state part alone), 0.34 eV for Ru (5%; 3 molecules; 0.07 eV in the final-state part alone) and 0.15 eV for Al (6%; 6 molecules; 0.09 eV in the final-state part alone). In tests on Al, Cu or Ru, a line moved by 0.02 eV on average and 0.07 at most with the holes twice as far apart, at the same coverage (6 holes, in PBEsol); by 0.01 eV on average and 0.02 at most with a finer k-mesh (6 holes, in PBEsol); by 0.04 eV on average and 0.14 at most with a cutoff of 600 eV and exact projectors (6 holes, in r²SCAN). At the top of a tall species the holes' distance moved one by 0.11 eV. No thicker slab of a metal was tested. No shift of a surface species from a free molecule was checked against measurements, and such a one also has the error of the face's vacuum level. The lines are for this coverage, and include the field of the species in the other cells. In three PBEsol tests outside metals, a quarter of the coverage moved a line by 0.14 to 0.37 eV, or 14 to 27% of the species' change to the vacuum level. A line also depends on its structure: bonds 0.02 Å shorter moved one molecule's Hf 4f by 0.22 eV.", "substrate": {"about": "Its own lines are of a hole in a supercell of 128 atoms of the bulk crystal, at the slab's calculated lattice. The scales' crystals have lattices of their own, so even a pure metal's line can differ a little from the one that sets its scale.", "binding_energy_eV": {"Ru 3d5/2": {"r²SCAN": 278.67, "RPBE": 278.71, "PBEsol": 278.68}, "Al 2p3/2": {"r²SCAN": 71.62, "RPBE": 71.71, "PBEsol": 71.67}}, "clean_face's_work_function_eV": {"r²SCAN": 4.75, "RPBE": 4.58, "PBEsol": 4.8}, "work_function_with_the_species_in_r²SCAN_eV": 3.97}, "lines": [{"line": "O 1s", "atom": "O1", "which_is": "O in MeOH, bonded to H and C, and to Ru of the surface", "atoms_like_it_with_itself": 1, "bond_lengths_ang": {"H": [0.96], "C": [1.44], "surface Ru": [2.26]}, "height_over_the_clean_face's_outermost_heavy_atom_ang": 2.4, "binding_energy_eV": {"r²SCAN": 533.38, "RPBE": 533.33, "PBEsol": 533.38}, "shifts": [{"from": "free MeOH's O bonded to H and C", "eV": {"r²SCAN": -0.98, "RPBE": -1.17, "PBEsol": -1.0}, "initial-state_part_in_r²SCAN_eV": 2.25, "final-state_part_in_r²SCAN_eV": -3.23}], "in_r²SCAN": {"bader_charge_without_and_with_the_hole_e": [-1.17, -0.83], "species'_gain_of_bader_electrons_with_the_hole": 0.45, "correction_for_the_hole's_images_already_included_eV": -0.03}}, {"line": "C 1s", "atom": "C2", "which_is": "C in MeOH, bonded to 3 H and O", "atoms_like_it_with_itself": 1, "bond_lengths_ang": {"H": [1.09, 1.09, 1.09], "O": [1.44]}, "height_over_the_clean_face's_outermost_heavy_atom_ang": 3.2, "binding_energy_eV": {"r²SCAN": 286.6, "RPBE": 286.52, "PBEsol": 286.44}, "shifts": [{"from": "free MeOH's C bonded to 3 H and O", "eV": {"r²SCAN": -1.16, "RPBE": -1.34, "PBEsol": -1.24}, "initial-state_part_in_r²SCAN_eV": 1.3, "final-state_part_in_r²SCAN_eV": -2.46}], "in_r²SCAN": {"bader_charge_without_and_with_the_hole_e": [0.43, -0.65], "species'_gain_of_bader_electrons_with_the_hole": 0.41, "correction_for_the_hole's_images_already_included_eV": -0.09}}, {"line": "Ru 3d5/2", "atom": "Ru3", "which_is": "surface Ru bonded to 6 Al and 4 Ru, and to O of the species", "atoms_like_it_with_itself": 1, "bond_lengths_ang": {"Al": [2.58, 2.58, 2.58, 2.59, 2.63, 2.64], "Ru": [3.0, 3.02, 3.04, 3.04], "species O": [2.26]}, "height_over_the_clean_face's_outermost_heavy_atom_ang": 0.1, "binding_energy_eV": {"r²SCAN": 278.81, "RPBE": 278.83, "PBEsol": 278.83}, "shifts": [{"from": "the substrate's own line", "eV": {"r²SCAN": 0.15, "RPBE": 0.12, "PBEsol": 0.15}, "initial-state_part_in_r²SCAN_eV": 0.3, "final-state_part_in_r²SCAN_eV": -0.15}], "in_r²SCAN": {"bader_charge_without_and_with_the_hole_e": [-1.53, -1.38], "correction_for_the_hole's_images_already_included_eV": 0.0}}], "agreement_of_the_functionals": {"shifts_whose_sign_they_agree_on": 3, "shifts_whose_sign_they_disagree_on": 0, "their_mean_span": "0.14 eV, or 18% of the shifts' mean size"}, "clean_face's_top_atoms'_binding_energies_in_r²SCAN_eV": ["Ru bonded to 6 Al and 4 Ru, 0.0 Å deep: 278.53", "Ru bonded to 8 Al and 6 Ru, 2.1 Å deep: 278.81"], "structure": {"about": "In Å, with z along the outward normal. The atoms with lines are numbered, and the rest of the species and the slab's nearest atoms follow.", "cell_ang": [[11.907, 0.0, 0.0], [-5.954, 8.42, 0.0], [0.0, 0.0, 21.0]], "atoms": ["O1 0.00 0.00 0.00", "C2 0.93 -0.68 0.85", "Ru3 0.08 -0.08 -2.25", "H 0.88 -1.77 0.70", "H 1.92 -0.33 0.57", "H 0.72 -0.43 1.90", "H -0.90 -0.28 0.21", "Al 1.57 2.03 -2.38", "Al -1.42 -2.17 -2.39", "Al 1.57 -2.18 -2.39", "Al -1.42 2.02 -2.38", "Al 1.55 -0.08 -4.44", "Al -1.40 -0.08 -4.44", "Ru 3.08 -0.08 -2.38", "Ru -2.94 -0.07 -2.38", "Ru 0.07 -2.17 -4.46", "Ru 0.08 2.02 -4.46"]}, "run_times": ["the ground state of a slab in VASP, in PBEsol and then RPBE and then r²SCAN (70 atoms): 688 s on 16 vCPUs (AMD EPYC).", "a core hole of a slab in VASP, in PBEsol and then RPBE and then r²SCAN, 3 runs (70 atoms): 788 to 6,113 s each on 16 vCPUs (AMD EPYC, Intel Xeon)."]}